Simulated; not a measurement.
{"formula": "LiCo2O4", "space_group": "P2/m", "property": "magnetocrystalline anisotropy and orbital moments", "method": {"name": "r²SCAN with spin–orbit coupling, by second variation with a local stand-in for r²SCAN's exchange–correlation kernel in the spins' response", "program": "dft", "known_error": "Our tests hardly cover such a crystal, and so don't give its error."}, "notes": ["Orbital moments are means over a site's atoms, within atomic spheres, in second variation, and positive where parallel to the atom's spin.", "The finest k-mesh has 1,080 points, with 81 empty bands and a smearing of 0.05 eV.", "The anisotropy is for 0 K, and includes the dipolar energy. We haven't tested the orbital moments against measurements.", "The remaining notes are on the crystal's structure and ground state.", "A real form can lie above another if it is made at high pressure or temperature. DFT can also misrank two forms, as r²SCAN puts rutile above anatase, and hcp Co above bcc.", "In our tests on oxides, the gap in r²SCAN with a U missed measured ones by 0.5 eV on average, and was about as often too wide as too narrow.", "r²SCAN+U can choose the wrong magnetic order, or give one to a crystal that really has none."], "caution": "Some of these results are doubtful; see the notes after them.", "structure": {"cell": {"a": 4.829, "b": 2.809, "c": 5.091, "beta": 109.9}, "sites": [["Li", "1a", 0, 0, 0], ["Co", "1f", 0, 0.5, 0.5], ["Co", "1g", 0.5, 0, 0.5], ["O", "2m", 0.2321, 0, 0.7015], ["O", "2n", 0.2515, 0.5, 0.2922]], "relaxed_in": "r²SCAN+U (U = 2.3 eV on Co)", "starting_structure": "a calculated one from the Materials Project"}, "values": {"anisotropy_constant_MJ_per_m3": 0.21, "anisotropy_energy_meV_per_magnetic_atom": 0.087, "easy_axis": "[0.27 0 1]", "hard_axis": "[1 0 0.09]", "direction_is_clear_of_the_known_error": null, "orbital_moments_μB": {"spins along [0.27 0 1]": {"Co1": 0.01}, "spins along b": {"Co1": 0.051}}}, "ground_state": {"method": "r²SCAN+U", "program": "dft", "energy_above_hull_meV_per_atom": 49, "magnetic_order": "antiferromagnetic"}, "notes_on_the_results": {"notes": ["In the calculated order, spins are opposed in all of the Co1–Co1 pairs at 2.81 Å. An element's sites are numbered as they come in the structure. The real crystal's pattern can be another.", "These values may be far off, even in sign, since it is an insulator whose Co has 3 of one spin's d orbitals, and 2 of the other's, over 80% full.", "Spin–orbit coupling is added to the collinear state by second variation. In r²SCAN the spin moments within atomic spheres are Co1 ±0.75 μB. This calculation leaves out the U, so its moments and gap differ from the ground state's. Without spin–orbit coupling, and on a rough k-mesh, the gap is about 0.2 eV.", "The easiest direction comes out as [0.27 0 1]. Spins along b cost 0.087 meV per magnetic atom more, and along [1 0 0.09], the hardest, 0.528. The barrier between the first two is K = 0.215 MJ/m³, to within about 0.003 from the k-points and their smearing. In our tests on insulators semilocal functionals have missed by as much as this K, so which direction is easiest is in some doubt.", "In meV per magnetic atom, the energy along b less that along [0.27 0 1] is made of +0.083 from spin–orbit coupling in second variation and +0.004 from the dipolar fields of every atom's moment, an anion's too (without a sample's shape). Half the change in each element's spin–orbit energy is Li +0.000, Co +0.053, O +0.015. That splits what two elements cause together equally between them, and would add up to the first part if second order were exact.", "The DFT code's own check of how the spins respond is poor here, so second variation may be far off a self-consistent result.", "The remaining notes are on the crystal's structure and ground state.", "Another structure of this formula, one from the Materials Project in space group I4_1/amd, lies 42 meV per atom below the crystal."]}, "run_times": {"this_property": ["r²SCAN single point with force-theorem magnetic anisotropy, 2 runs (14 atoms, 64 k-points, spin-polarised): 63 to 66 s each on 4 vCPUs (AMD EPYC).", "r²SCAN single point with force-theorem magnetic anisotropy, 4 runs (14 atoms, 135 k-points, spin-polarised): from 30 s to 1.9 min (1,080-point k-mesh for the non-self-consistent bands) on 16 vCPUs (AMD EPYC), summing to 4.2 min.", "pymatgen, Ewald sums of magnetic dipoles: 1 s on 4 vCPUs (AMD EPYC).", "Together these used 77 vCPU-minutes."]}}